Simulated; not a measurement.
{"formula": "Hf2AlSn", "space_group": "P2_1/m", "property": "optical response and colour of a metal", "method": {"name": "r²SCAN", "program": "dft", "known_error": "In our tests on 21 metals, its reflectance near 633 nm missed the measured one by 4 percentage points in the median, but by 19 to 28 in copper, TiN and AuAl₂, and in an earlier test by 38 in VN."}, "notes": ["The spectrum is that of independent particles, without local fields or spin–orbit coupling. The free electrons' damping isn't calculated, but taken as 0.1 eV. The transitions between bands are smeared by 0.1 eV, and their lifetimes, which would smooth peaks and dips, are left out.", "A reflectance is a flat surface's at normal incidence, and the colour is that of its mirror reflection in daylight. They and ε are means over polarisations. The film is free-standing and has that mean ε, and the sunlight is AM1.5G. The sphere is far smaller than the wavelength, and a value for a range is a mean over photon energy.", "The lowest plasmon is taken as the first energy at which ε₁ rises through zero with an ε₂ under 2, or under 5 if that zero is sharp. The strongest peak of energy loss can lie far higher. Over 8 eV ε₁ often grazes zero, so the plasmon can be many eV wide, and another zero could have counted. Its energy hasn't been tested against measurement."], "values": {"unscreened_plasma_energy_of_free_electrons_eV": 3.53, "least_unscreened_plasma_energy_over_polarisations_eV": 2.86, "polarisation_of_plasmon_and_onset": "in the direction in which the crystal conducts best", "lowest_plasmon_eV": 16.61, "interband_onset_eV": null, "reflectance_percent": {"450 nm": 44, "550 nm": 47, "633 nm": 50, "650 nm": 50}, "permittivity_at_633_nm": {"ε1": 4.6, "ε2": 20}, "interband_ε2": {"0.5 eV": 34, "0.75 eV": 25, "1 eV": 23, "1.25 eV": 19, "1.5 eV": 20, "2 eV": 19, "3 eV": 14, "5 eV": 12}, "colour_CIELAB": {"L*": 75, "a*": 1, "b*": 3, "C*": 3}, "sunlight_absorbed_by_an_opaque_piece_percent": 49, "daylight_through_a_10_nm_film_percent": 26, "width_of_hyperbolic_range_eV": 0.0, "absorption_of_a_small_sphere_in_water_um2_per_um3": {"400 to 700 nm": 14, "700 to 1350 nm": 5.7}, "mean_interband_ε2_from_800_to_2500_nm": 23}, "structure": {"cell": {"a": 5.636, "b": 4.011, "c": 7.817, "beta": 110.72}, "sites": [["Hf", "2e", 0.2437, 0.25, 0.4337], ["Hf", "2e", 0.6903, 0.25, 0.9183], ["Al", "2e", 0.6307, 0.25, 0.2936], ["Sn", "2e", 0.1107, 0.25, 0.7902]], "relaxed_in": "r²SCAN", "starting_structure": "a guess, made by putting other elements into a known structure and scaling its cell"}, "ground_state": {"method": "r²SCAN", "program": "dft", "energy_above_hull_meV_per_atom": 109, "magnetic_order": "none"}, "notes_on_the_results": {"notes": ["The free electrons' plasma energy is 3.53 eV (4.3 along b, 3.2 at 5° from a and 2.9 nearly perpendicular to the ab plane). The plasmon is given for light polarised in the direction in which the crystal conducts best. That polarisation's ε₁ first rises through zero at 1.08 eV, but with an ε₂ of 16 that is too damped to count as a plasmon. The lowest zero that is sharp, or has little loss, is the plasmon at 16.61 eV.", "For light polarised in the direction in which the crystal conducts best, the ε₂ of the transitions between bands is already over 1 at 0.3 eV, the lowest energy that is looked at, so no onset is given. A clear window, in which it stays under 1 just above the plasmon, is looked for only where the plasmon lies under 5 eV.", "At 633 nm, depending on the polarisation, the reflectance runs from 48 to 53%, a contrast of 5 points.", "The absorption of a small sphere of it in water has no strong, clear peak between 0.5 and 5 eV, but rises to 42 μm² per μm³ by 5 eV. The sphere's plasmon needs ε₁ near −3.5 and a small ε₂.", "From 4.73 eV to 5.74 eV, ε₁ is negative for one polarisation and positive for another, and that is the widest of several such stretches. But to count as hyperbolic it has to be larger in size than ε₂ in both, and no such range is 0.05 eV wide. Within that stretch it comes nearest at 5.08 eV, where ε is −1.8 + 12i along b and 1.9 + 12i at 10° from a."]}, "run_times": {"this_property": ["r²SCAN single point with independent-particle optics (8 atoms, 336 k-points, 168-point k-mesh for the optics, 138 bands, k·p interpolation between the k-points): 98 s on 4 vCPUs (AMD EPYC)."]}}